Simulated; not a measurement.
{"material": "V₃Si on 6H-SiC(000-1)", "family": "contacts to silicon carbide", "design": {"semiconductor": "6H-SiC", "face": "(000-1)", "contact": "V3Si"}, "name": "V₃Si on 6H-SiC(000-1)", "semiconductor": "6H-SiC", "semiconductor_face": "(000-1)", "contact": "V3Si", "contact_structure": "A15", "contact_space_group": "Pm-3n", "spin": "none, so any magnetic order is left out", "terminating_element": null, "segregated_element": null, "method": "Periodic cells of alternating semiconductor and contact, each with two interfaces and its own orientation of the contact, which takes the strain. The learned potential PET-MAD chose each cell's endings and arrangement. Our DFT code then relaxed all but the semiconductor's middle in r²SCAN (PAW, 480 eV). A barrier joins r²SCAN's Fermi level to the bulk's HSE06 band edges through the electrostatic potential in that middle, with spin–orbit coupling in the valence edge. It is the named face's, and the interface energy is the mean of that face's and the opposite one's. The interface energy is against the bulk semiconductor and the strained contact, whose strain energy is the learned potential's, at the chemical potentials given, which are in the middle of any range that is left free, and against the pure element for any added atoms. That with no reservoir has each cell at the potentials that favour it least, of those that the two crystals allow. A relaxation has settled once its forces are under 0.12 eV/Å and the next step promises under 0.03 eV, or once they are under 0.35 eV/Å and two steps have gained under 0.03 eV.", "check_against_measurements": {"summary": "This method failed its comparison with measurements on such contacts. Against 8 published barriers of cleanly laid or reacted contacts on bare 6H-SiC, it was 0.39 eV off (root mean square), and 0.18 eV too high on average. Seven more, on oxygen-covered 3C-SiC, were 0.71 eV too low. Over all 15, the difference between two contacts was 0.51 eV off, which is worse than the 0.41 eV of predicting none, and had the right sign in only 12 of 23 pairs that differ by 0.2 eV or more. Most compounds, and interface energies, are unchecked. The calculated gaps are 0.11 to 0.14 eV under the measured ones in Hara's thesis (Kyoto University). So these values are this method's, and aren't known to be a real contact's.", "properties": {}}, "notes": ["with one cell, the barrier is that of the arrangement found, and another search could give a different one", "on this polar face the barrier is rough, as the potential's slope in the semiconductor's middle is followed in a straight line to the face", "every interface is clean and at 0 K; the search lets the outer 3 to 4 Å of each crystal mix, which for a reactive metal can take up most or all of the contact, as that may be only 11 Å thick", "the search is short and can miss the lowest arrangement, and the barriers have no image lowering or band bending", "the k-mesh is shifted to leave out the zone's centre, so states at a band's very edge aren't sampled; a negative barrier means that the Fermi level lies in the band, and its size is rough", "VASP supplied the band edges' small steps from the k-mesh to the true extrema, and the spin–orbit shift", "the search could add or remove outer atoms, so the element that meets the contact needn't be the one that usually ends this face"], "electron_barrier_eV": 0.86, "hole_barrier_eV": 2.05, "hse06_band_gap_eV": 2.91, "interface_energy_J_per_m2": 1.96, "interface_energy_with_no_reservoir_J_per_m2": 2.01, "values_are": "means over the cells", "cells_without_a_result": 0, "barrier_standard_error_eV": 0.27, "barrier_standard_error_is": "from the 0.27 eV by which such a contact's cells usually scatter", "chemical_potentials_against_the_elements_eV": {"Si": -0.36, "C": -0.36, "V": -0.56}, "cells": [{"contact_face": "(111)", "contact_strains_percent": [-7.0, -7.0], "area_angstrom2": 32.8, "formula": "C35Si45V28", "electron_barrier_eV": 0.86, "hole_barrier_eV": 2.05, "interface_energy_J_per_m2": 1.96, "rough_electron_barrier_at_the_opposite_face_eV": 0.48, "k_mesh": [6, 6, 1], "largest_force_eV_per_angstrom": 0.055, "relaxation_settled": true, "thickest_mixed_layer_angstrom": 0.2, "contact_atoms": 37, "contact_atoms_over_3.6_angstrom_from_the_semiconductors": 20, "structure_from_the_learned_potential": {"lattice_angstrom": [[6.153, 0.0, 0.0], [3.077, 5.329, 0.0], [0.007, -0.001, 35.942]], "species": ["V", "V", "V", "Si", "V", "V", "V", "Si", "V", "V", "V", "C", "C", "C", "V", "Si", "Si", "Si", "Si", "C", "C", "C", "C", "Si", "Si", "Si", "Si", "C", "C", "C", "C", "Si", "Si", "Si", "Si", "C", "C", "C", "C", "Si", "Si", "Si", "Si", "C", "C", "C", "C", "Si", "Si", "Si", "Si", "C", "C", "C", "C", "Si", "Si", "Si", "Si", "C", "C", "C", "C", "Si", "Si", "Si", "Si", "C", "C", "C", "C", "Si", "Si", "Si", "Si", "C", "C", "C", "C", "Si", "Si", "Si", "Si", "Si", "V", "V", "V", "Si", "V", "V", "V", "Si", "V", "V", "V", "Si", "V", "V", "V", "Si", "V", "V", "V", "Si", "V", "V", "V", "Si"], "cartesian_positions_angstrom": [[5.412, 4.022, -15.665], [2.314, 1.302, -15.662], [4.584, 0.016, -15.666], [6.154, 1.78, -14.937], [3.825, 4.867, -14.322], [3.839, 2.253, -14.319], [7.722, 3.547, -14.323], [6.153, 5.333, -13.51], [5.448, 3.076, -12.738], [5.39, 0.519, -12.735], [1.472, 1.748, -12.736], [7.282, 4.009, -12.315], [3.656, 1.644, -12.312], [4.44, 5.015, -12.312], [3.076, 3.555, -12.089], [4.625, 4.548, -10.401], [7.597, 4.401, -10.401], [3.16, 1.715, -10.401], [6.153, 1.779, -10.39], [3.076, 3.554, -9.851], [1.572, 0.944, -9.734], [6.09, 3.558, -9.736], [4.644, 0.835, -9.734], [3.076, 3.554, -7.902], [1.552, 0.907, -7.849], [6.132, 3.558, -7.851], [4.624, 0.87, -7.849], [4.602, 2.656, -7.261], [7.69, 2.683, -7.26], [3.093, 5.324, -7.26], [6.154, 5.33, -7.239], [0.006, -0.003, -5.349], [1.54, 2.672, -5.349], [6.154, 5.33, -5.341], [4.61, 2.663, -5.35], [4.619, 0.886, -4.727], [6.15, 3.552, -4.727], [1.54, 0.892, -4.727], [3.078, 3.553, -4.722], [4.615, 0.888, -2.831], [6.153, 3.553, -2.831], [1.538, 0.888, -2.831], [3.077, 3.553, -2.831], [3.077, 1.776, -2.204], [4.615, 4.441, -2.204], [6.153, 1.776, -2.204], [7.692, 4.441, -2.204], [3.077, 1.776, -0.317], [4.615, 4.441, -0.317], [6.153, 1.776, -0.317], [7.692, 4.441, -0.317], [0.0, 0.0, 0.307], [1.538, 2.664, 0.307], [6.153, 5.329, 0.307], [4.615, 2.664, 0.307], [0.0, 0.0, 2.2], [1.538, 2.664, 2.2], [6.153, 5.329, 2.2], [4.615, 2.664, 2.2], [3.077, 1.776, 2.831], [4.615, 4.441, 2.831], [6.153, 1.776, 2.831], [7.692, 4.441, 2.831], [3.087, 1.779, 4.718], [4.606, 4.446, 4.718], [6.153, 1.774, 4.706], [7.69, 4.428, 4.718], [4.627, 0.873, 5.34], [6.136, 3.547, 5.34], [1.544, 0.903, 5.34], [3.077, 3.55, 5.379], [4.644, 0.849, 7.214], [6.106, 3.542, 7.213], [1.555, 0.928, 7.214], [3.076, 3.549, 7.289], [3.077, -0.003, 7.805], [4.59, 2.592, 7.882], [7.643, 2.718, 7.882], [0.072, 0.009, 7.882], [3.079, -0.0, 9.679], [4.654, 2.229, 9.757], [7.3, 2.847, 9.755], [0.358, 0.248, 9.755], [3.077, 3.554, 11.072], [5.637, 3.693, 11.44], [1.924, 1.27, 11.441], [4.759, 0.369, 11.445], [6.159, 1.779, 12.758], [3.875, 4.792, 13.114], [3.756, 2.248, 13.114], [7.766, 3.622, 13.116], [3.082, 0.001, 13.626], [1.562, 1.759, 14.585], [5.364, 0.438, 14.585], [5.395, 3.137, 14.584], [3.082, 3.554, 15.242], [3.823, 1.302, 15.954], [1.586, -0.008, 15.955], [6.914, 4.039, 15.956], [6.16, 1.779, 16.675], [4.575, 3.558, 17.398], [2.34, 2.259, 17.399], [8.486, 4.847, 17.4], [3.082, 0.002, 18.12], [6.899, 3.069, 18.824], [4.674, 1.77, 18.824], [0.754, 0.493, 18.825], [3.084, 3.554, 19.524]]}, "structure_relaxed_in_r2scan": {"lattice_angstrom": [[6.153, 0.0, 0.0], [3.077, 5.329, 0.0], [0.002, -0.001, 35.971]], "species": ["V", "V", "V", "Si", "V", "V", "V", "Si", "V", "V", "V", "C", "C", "C", "V", "Si", "Si", "Si", "Si", "C", "C", "C", "C", "Si", "Si", "Si", "Si", "C", "C", "C", "C", "Si", "Si", "Si", "Si", "C", "C", "C", "C", "Si", "Si", "Si", "Si", "C", "C", "C", "C", "Si", "Si", "Si", "Si", "C", "C", "C", "C", "Si", "Si", "Si", "Si", "C", "C", "C", "C", "Si", "Si", "Si", "Si", "C", "C", "C", "C", "Si", "Si", "Si", "Si", "C", "C", "C", "C", "Si", "Si", "Si", "Si", "Si", "V", "V", "V", "Si", "V", "V", "V", "Si", "V", "V", "V", "Si", "V", "V", "V", "Si", "V", "V", "V", "Si", "V", "V", "V", "Si"], "cartesian_positions_angstrom": [[5.42, 4.008, -15.666], [2.297, 1.297, -15.665], [4.587, 0.026, -15.665], [6.151, 1.777, -14.934], [3.818, 4.858, -14.32], [3.832, 2.26, -14.321], [7.727, 3.547, -14.322], [6.151, 5.331, -13.53], [5.444, 3.072, -12.745], [5.387, 0.517, -12.743], [1.473, 1.746, -12.742], [7.282, 3.969, -12.321], [3.691, 1.662, -12.321], [4.41, 5.032, -12.32], [3.075, 3.554, -12.077], [4.636, 4.536, -10.414], [7.601, 4.414, -10.414], [3.147, 1.714, -10.414], [6.153, 1.778, -10.411], [3.077, 3.555, -9.848], [1.568, 0.928, -9.73], [6.105, 3.561, -9.731], [4.633, 0.845, -9.73], [3.077, 3.554, -7.909], [1.551, 0.902, -7.854], [6.136, 3.559, -7.854], [4.619, 0.872, -7.854], [4.603, 2.659, -7.255], [7.692, 2.68, -7.255], [3.089, 5.323, -7.255], [6.153, 5.33, -7.227], [0.004, -0.004, -5.353], [1.54, 2.671, -5.353], [6.153, 5.33, -5.343], [4.609, 2.664, -5.353], [4.618, 0.888, -4.722], [6.151, 3.551, -4.722], [1.538, 0.892, -4.722], [3.077, 3.553, -4.719], [4.615, 0.888, -2.831], [6.153, 3.553, -2.831], [1.538, 0.888, -2.831], [3.077, 3.553, -2.831], [3.077, 1.776, -2.204], [4.615, 4.441, -2.204], [6.153, 1.776, -2.204], [7.692, 4.441, -2.204], [3.077, 1.776, -0.317], [4.615, 4.441, -0.317], [6.153, 1.776, -0.317], [7.692, 4.441, -0.317], [0.0, 0.0, 0.307], [1.538, 2.664, 0.307], [6.153, 5.329, 0.307], [4.615, 2.664, 0.307], [0.0, 0.0, 2.2], [1.538, 2.664, 2.2], [6.153, 5.329, 2.2], [4.615, 2.664, 2.2], [3.077, 1.776, 2.831], [4.615, 4.441, 2.831], [6.153, 1.776, 2.831], [7.692, 4.441, 2.831], [3.087, 1.78, 4.722], [4.607, 4.447, 4.722], [6.154, 1.776, 4.712], [7.69, 4.43, 4.722], [4.628, 0.873, 5.338], [6.135, 3.549, 5.338], [1.545, 0.906, 5.338], [3.077, 3.552, 5.367], [4.64, 0.85, 7.222], [6.11, 3.55, 7.222], [1.56, 0.926, 7.222], [3.077, 3.552, 7.275], [3.078, -0.001, 7.814], [4.586, 2.597, 7.87], [7.65, 2.722, 7.87], [0.073, 0.006, 7.87], [3.08, 0.001, 9.692], [4.605, 2.269, 9.749], [7.355, 2.868, 9.749], [0.348, 0.187, 9.749], [3.078, 3.553, 11.151], [5.637, 3.672, 11.404], [1.902, 1.277, 11.403], [4.774, 0.379, 11.406], [6.156, 1.778, 12.762], [3.873, 4.801, 13.141], [3.759, 2.244, 13.143], [7.757, 3.617, 13.144], [3.08, -0.0, 13.647], [1.573, 1.746, 14.585], [5.348, 0.433, 14.585], [5.394, 3.151, 14.586], [3.08, 3.553, 15.264], [3.824, 1.311, 15.976], [1.57, -0.009, 15.972], [6.923, 4.026, 15.972], [6.156, 1.779, 16.695], [4.57, 3.552, 17.402], [2.334, 2.255, 17.401], [8.485, 4.852, 17.403], [3.079, -0.002, 18.133], [6.893, 3.067, 18.863], [4.668, 1.772, 18.861], [0.753, 0.488, 18.859], [3.078, 3.552, 19.541]]}}], "notes_on_the_results": {"notes": ["the search could add or remove atoms at the chemical potentials given, as if from a reservoir, and the interface energy includes what that gained; had the two crystals been their only source, with pure elements left over, the same cells would give 2.01 J/m², or less if those elements reacted in turn"]}, "run_times": ["structure search with the learned potential PET-MAD (108 atoms): 882 s on 16 vCPUs (AMD EPYC).", "r²SCAN relaxation in our DFT code (108 atoms): 173 s on 16 vCPUs (AMD EPYC).", "r²SCAN single point in our DFT code (108 atoms): 863 s on 16 vCPUs (Intel Xeon)."]}